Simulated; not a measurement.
{"formula": "AgCuGeSe3", "space_group": "Cc", "property": "point defect", "of": {"defect": "Cu vacancy"}, "method": {"name": "HSE06 supercell at one k-point, with the atoms held where r²SCAN left them after a search in PBEsol, and corrected for its size", "program": "VASP 6.6.1, with our DFT code for the band gap and the permittivities, and pydefect 0.10.1 for the correction", "known_error": "This sort of defect wasn't checked systematically, but donors' levels deeper than 0.1 eV were 0.3 eV from measured ones on average, and anion vacancies' 0.5 eV; those tests had no host whose gap r²SCAN closes."}, "notes": ["A shallow level's depth isn't the hybrid's own, since the model takes its mass and permittivity from the study in r²SCAN.", "The remaining notes are on the crystal's structure and ground state.", "r²SCAN puts Cu's and Ag's filled d levels too high, so such a compound's gap is typically 0.6 to 1.1 eV too narrow, and can close."], "caution": "Some of these results are doubtful; see the notes after them.", "structure": {"cell": {"a": 7.029, "b": 12.172, "c": 7.079, "beta": 111.36}, "sites": [["Ag", "4a", 0, 0.2505, 0], ["Cu", "4a", -0.0023, 0.0849, 0.4864], ["Ge", "4a", 0.0222, 0.417, 0.5151], ["Se", "4a", 0.3703, 0.0724, 0.6349], ["Se", "4a", 0.3823, 0.4305, 0.6252], ["Se", "4a", 0.4028, 0.2474, 0.103]], "relaxed_in": "r²SCAN", "starting_structure": "a calculated one from the Materials Project"}, "values": {"host_band_gap_eV": 0.45, "stable_charges": [0, -1], "transition_levels": [{"charges": "0/-1", "above_valence_band_eV": 0.16, "below_conduction_band_eV": 0.29, "kind": "shallow acceptor"}]}, "ground_state": {"method": "r²SCAN", "program": "our DFT code", "energy_above_hull_meV_per_atom": 20, "magnetic_order": "none"}, "notes_on_the_results": {"notes": ["Charges from +1 to −1 were calculated, in a supercell of 48 atoms whose images lie 10.8 Å apart. There, at one mean-value k-point, away from Γ, VASP relaxed six defect structures with PBEsol, and then, with r²SCAN, the best at each charge that the defect held. A relaxation stops, often at its first step in the second functional, once it is predicted to gain under 4 meV more in the first or 8 meV in the second, and that gain is counted. One that runs out of steps may have up to 50 meV left. The size correction (after Kumagai and Oba) uses a static permittivity of 12.9 to 15.9 by axis, from our DFT code's perturbation theory with r²SCAN. That functional gives this crystal a direct gap of only 0.15 eV, so the permittivity is a rough one, from a coarse k-mesh that avoids the points of high symmetry.", "VASP then ran HSE06 on two of the defect's structures and on the perfect cell, with the atoms held. Those are the states that were stable in r²SCAN or might become so, and the hybrid hasn't tested any other charge. The valence-band top is the perfect cell's highest level, moved by r²SCAN's step from its k-point to the true top, and the gap of 0.5 eV is HSE06's by our DFT code.", "As the Fermi level rises through the gap, the defect's charge goes from 0 to −1. (0/−1) is shallow: no deeper state of its hole was found, and a hydrogen-like model with a calculated band mass of 2.4 free-electron masses binds it by roughly 0.16 eV. No positive state was found to be stable in the gap.", "Counting from the valence-band top, the study from r²SCAN's energies, in the same gap, has (0/−1) shallow, about 0.16 eV from the valence-band top by a hydrogen-like model.", "At a charge of −1, its 4 nearest Se (at first 2.39 to 2.45 Å away) move about 0.1 Å inwards.", "In HSE06 some of the charge is in a band at a charge of 0, so that state is left out.", "These further numbers aren't settled. A state at a charge of 0 isn't counted, since some of the charge is in a band. If it is counted, then by HSE06's own states, at 0 and −1, (0/−1) lies 0.14 eV above the valence-band top. The energy of so spread a hole depends on the cell. At its one k-point, the perfect crystal's highest filled level lies 0.03 eV below the valence-band top, and the hole gains up to 0.12 eV by exchange with itself."]}, "run_times": {"this_property": ["Our DFT code, r²SCAN single point (12 atoms, 32 k-points): 19 s on 4 vCPUs (AMD EPYC).", "Our DFT code, HSE06 single point with band energies, 2 runs (12 atoms, 63 k-points): 5.2 min (bands at 4 k-points) and 10 min (bands at 5 k-points) on 16 vCPUs.", "Our DFT code, HSE06 single point (12 atoms, 63 k-points): 2.1 min on 16 vCPUs (AMD EPYC).", "Our DFT code, r²SCAN single point with band energies (12 atoms, 4×4×4 k-mesh, bands at 4 k-points): 10 s on 16 vCPUs (Intel Xeon).", "Our DFT code, r²SCAN DFPT permittivity and Born charges with their ground state (12 atoms, 3×3×3 k-mesh): 13 min on 4 vCPUs (AMD EPYC).", "Our DFT code, r²SCAN DFPT Γ-point phonons with their ground state (12 atoms, 3×3×3 k-mesh): 2.2 min on 4 vCPUs (AMD EPYC 9R45).", "pydefect, finite-size charge corrections, 6 runs: 2 s each on 4 vCPUs, summing to 12 s.", "Its runs, timed or not, include those on the perfect crystal, and the semilocal search for the defect's structures."]}}